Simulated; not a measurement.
{"formula": "Ca3Ir4Ga7", "space_group": "C2/m", "property": "electric field gradients and quadrupole couplings", "method": {"name": "r²SCAN", "program": "dft", "known_error": "These runs use's own PAW data, which differ from the ground state's."}, "notes": ["The gradients are for atoms at rest. Vzz is the tensor's principal value of largest size. A coupling is the size of eQVzz/h, for the isotope's tabulated quadrupole moment Q (Stone, IAEA, INDC(NDS)-0833, 2021). A site's number counts its element's sites in the structure's order.", "Spin–orbit coupling is left out, which can move the gradients at and beside Ir. In our tests it moved some heavy elements' by next to nothing, and Bi's in Bi₂Se₃ by over half."], "caution": "Some of these results are doubtful; see the notes after them.", "values": {"sites": {"Ca1": {"Vzz_1e21_V_per_m2": 1.31, "asymmetry": 0.1, "isotope": "43Ca", "quadrupole_coupling_size_MHz": 1.29, "highest_NQR_line_MHz": 0.276}, "Ca2": {"Vzz_1e21_V_per_m2": 3.17, "asymmetry": 0.27, "isotope": "43Ca", "quadrupole_coupling_size_MHz": 3.13, "highest_NQR_line_MHz": 0.665}, "Ir1": {"Vzz_1e21_V_per_m2": 21.2, "asymmetry": 0.51, "Vzz_axis": "at 79° to its shortest bond (to Ga)", "isotope": "191Ir", "quadrupole_coupling_size_MHz": 419, "highest_NQR_line_MHz": 218}, "Ir2": {"Vzz_1e21_V_per_m2": -16.6, "asymmetry": 0.16, "Vzz_axis": "at 23° to its shortest bond (to Ga)", "isotope": "191Ir", "quadrupole_coupling_size_MHz": 328, "highest_NQR_line_MHz": 165}, "Ga1": {"Vzz_1e21_V_per_m2": -15.8, "asymmetry": 0.18, "isotope": "69Ga", "quadrupole_coupling_size_MHz": 65.1, "highest_NQR_line_MHz": 32.8}, "Ga2": {"Vzz_1e21_V_per_m2": 11.2, "asymmetry": 0.13, "isotope": "69Ga", "quadrupole_coupling_size_MHz": 46.4, "highest_NQR_line_MHz": 23.3}, "Ga3": {"Vzz_1e21_V_per_m2": 3.82, "asymmetry": 0.82, "isotope": "69Ga", "quadrupole_coupling_size_MHz": 15.8, "highest_NQR_line_MHz": 8.74}, "Ga4": {"Vzz_1e21_V_per_m2": 11.4, "asymmetry": 0.59, "isotope": "69Ga", "quadrupole_coupling_size_MHz": 47.2, "highest_NQR_line_MHz": 24.9}}}, "structure": {"cell": {"a": 15.709, "b": 4.26, "c": 9.281, "beta": 124.55}, "sites": [["Ca", "2a", 0, 0, 0], ["Ca", "4i", 0.3068, 0, 0.2985], ["Ir", "4i", 0.1133, 0, 0.8258], ["Ir", "4i", 0.3402, 0, 0.7154], ["Ga", "2c", 0, 0, 0.5], ["Ga", "4i", 0.1633, 0, 0.4252], ["Ga", "4i", 0.3139, 0, 0.9659], ["Ga", "4i", 0.4984, 0, 0.2738]], "relaxed_in": "r²SCAN", "starting_structure": "a calculated one from the Alexandria database"}, "ground_state": {"method": "r²SCAN", "program": "dft", "energy_above_hull_meV_per_atom": 81, "magnetic_order": "none"}, "notes_on_the_results": {"notes": ["By Löwdin's projections in the DFT code, Ir1's d orbitals hold 8.19 electrons, and dxy + dx²−y² − (dxz + dyz)/2 − dz² is −0.19, with z along the axis of Vzz; Ir2's d orbitals hold 8.20 electrons, and dxy + dx²−y² − (dxz + dyz)/2 − dz² is +0.07, with z along the axis of Vzz. These counts move charge from anions to cations, so they compare only between sites with like neighbours, and to about 0.03 electron. A positive imbalance makes Vzz more positive, but uneven p orbitals, which aren't counted, often outweigh it.", "The gradient at Ir1 and Ir2 is less sure than the known error says.", "At Ca1, Ca2, Ga1, Ga2, Ga3 and Ga4, a coarser mesh of k-points may change the gradient by up to a quarter, or by 0.04 × 10²¹ V/m² where it is small.", "Where the asymmetry is near 1, Vzz's sign and axis say little."]}, "run_times": {"this_property": ["r²SCAN single point with electric field gradients (14 atoms, 768 k-points): 46 s on 16 vCPUs (Intel Xeon).", "r²SCAN single point with electric field gradients on a coarser k-mesh as a check (14 atoms, 400 k-points): 78 s on 4 vCPUs (Intel Xeon).", "r²SCAN single point (14 atoms, 400 k-points): 38 s on 16 vCPUs (Intel Xeon).", "Together these used 28 vCPU-minutes."]}}